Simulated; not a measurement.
{"formula": "TiRuIrGa", "space_group": "F-43m", "property": "lattice thermal conductivity", "of": {"temperature_K": 600}, "method": {"name": "the phonons' Boltzmann equation with three-phonon, four-phonon and isotope scattering but none by electrons, and wave-like tunnelling between branches, on forces from r²SCAN", "program": "The DFT code, phono3py 4.13 and FourPhonon 1.3, with our own scripts for the force constants", "known_error": "In our test of r²SCAN near 300 K on 44 crystals that are bonded in three dimensions, it lay typically 13% above single crystals' measured values and 50% above polycrystals', and one in ten was off by a factor of 2. None of those was a metal or a magnet, or held hydrogen."}, "notes": ["The crystal is taken as perfectly ordered, and any mixing of its elements on one kind of site, as in a solid solution, would usually lower the conductivity, and greatly if their masses differ widely.", "The conductivity is a mean over directions, for the perfect lattice as it is at 0 K, whether or not that survives to this temperature.", "The force constants were fitted to the forces in 84 randomly displaced supercells, without the long-range forces of Born charges, which need a gap.", "In r²SCAN the crystal has no gap, or one of under 0.1 eV. Heat that electrons carry, which is most of a good metal's, is left out, and so is their scattering of phonons. In our test, InAs, InSb and black phosphorus, whose calculated gaps are under 0.1 eV, came within 13% of their measured conductivities. Cu, TiC and θ-TaN came within 15% of the lattice's part in published calculations that have that scattering, but W was 4 times as high. Al was about 2 to 3.5 times as high as published even without it. TiN, HfN, TaC and NbC, which were checked for their high values, were 4 to 9 times as high as published lattice parts.", "The strongest bonds set the cubic forces' share, which says little of a loosely held atom.", "The carriers' medians are weighted by the heat that each mode carries, and that of the free path needn't be the product of the other two. These medians follow whichever modes still carry the heat, so more scattering can raise them.", "Branches are counted from the lowest at each wavevector.", "The phonons' mesh has 3,375 wavevectors, and a listed mode's share of the heat is that of all its equivalent wavevectors together. The modes nearest Γ also stand for the longer waves that the mesh misses, so their shares, and those of the lowest frequencies, depend on the mesh.", "Tunnelling between branches is in the conductivity, and is left out of the shares of the heat and of the medians.", "The grains' walls are taken to scatter every phonon.", "The heat capacity and the diffusivity too are the vibrations' alone.", "The supercells' electrons are smeared by 0.2 eV, which weakens any anomaly that comes from the Fermi surface.", "Wavevectors q are in the reciprocal axes of the conventional cell.", "The values leave out spin–orbit coupling.", "The remaining notes are on the crystal's structure and ground state.", "The ground state's two gaps alone don't show whether spin–orbit coupling has inverted the bands.", "In an intermetallic compound, boride, carbide or silicide of a transition metal, the gap in r²SCAN can be too wide as well as too narrow."], "values": {"conductivity_W_per_m_K": 8.0, "isotopically_pure_conductivity_W_per_m_K": 8.2, "conductivity_in_100_nm_grains_W_per_m_K": 6.1, "frequency_below_which_heat_is_carried_in_100_nm_grains_cm-1": {"50%": 101, "90%": 215}, "percent_of_heat_by_the_lowest_three_branches_in_100_nm_grains": 72, "lattice_thermal_diffusivity_mm2_per_s": 2.8, "isochoric_heat_capacity_MJ_per_m3_K": 2.9, "heat_carriers": {"median_free_path_nm": 19, "median_speed_km_per_s": 2.7, "median_lifetime_ps": 7.2, "percent_of_heat_capacity_that_carries_half_the_heat": 2.7}, "frequency_below_which_heat_is_carried_cm-1": {"50%": 94, "90%": 204}, "percent_of_heat_by_frequency_cm-1": {"0 to 50": 17, "50 to 100": 37, "100 to 150": 23, "150 to 200": 11, "200 to 250": 4, "250 to 300": 4, "over 300": 3}, "percent_of_heat_by_branch": {"1": 25, "2": 22, "3": 31, "4": 3, "5": 5, "6": 2, "7 to 12": 12}, "modes_that_carry_the_most_heat": [{"branch": 3, "at": "q = (1/15, 1/15, 1/15)", "equivalent_wavevectors": 8, "frequency_cm-1": 37, "speed_km_per_s": 5.7, "lifetime_ps": 24, "percent_of_heat": 3.2}, {"branch": 3, "at": "q = (1/5, 1/15, 1/15)", "equivalent_wavevectors": 24, "frequency_cm-1": 68, "speed_km_per_s": 5.2, "lifetime_ps": 13, "percent_of_heat": 3.1}, {"branch": 3, "at": "q = (2/15, 2/15, 0)", "equivalent_wavevectors": 12, "frequency_cm-1": 59, "speed_km_per_s": 5.4, "lifetime_ps": 18, "percent_of_heat": 2.5}, {"branch": 1, "at": "q = (1/15, 1/15, 1/15)", "equivalent_wavevectors": 8, "frequency_cm-1": 20, "speed_km_per_s": 3.1, "lifetime_ps": 62, "percent_of_heat": 2.5}, {"branch": 2, "at": "q = (1/15, 1/15, 1/15)", "equivalent_wavevectors": 8, "frequency_cm-1": 20, "speed_km_per_s": 3.1, "lifetime_ps": 62, "percent_of_heat": 2.5}, {"branch": 3, "at": "q = (2/15, 0, 0)", "equivalent_wavevectors": 6, "frequency_cm-1": 42, "speed_km_per_s": 5.5, "lifetime_ps": 25, "percent_of_heat": 2.1}, {"branch": 3, "at": "q = (1/5, 1/5, 1/15)", "equivalent_wavevectors": 24, "frequency_cm-1": 88, "speed_km_per_s": 4.8, "lifetime_ps": 12, "percent_of_heat": 2.1}, {"branch": 3, "at": "q = (4/15, 2/15, 0)", "equivalent_wavevectors": 24, "frequency_cm-1": 89, "speed_km_per_s": 4.7, "lifetime_ps": 12, "percent_of_heat": 2.0}], "heat_capacity_weighted_anharmonic_linewidth_percent_of_frequency": 0.89, "cubic_forces_at_classical_thermal_displacements_percent_of_harmonic": 15, "four_phonon_percent_of_heat_carrying_phonons_scattering": 9, "tunnelling_percent_of_conductivity": 1}, "structure": {"cell": {"a": 6.073}, "sites": [["Ti", "4a", 0, 0, 0], ["Ru", "4c", 0.25, 0.25, 0.25], ["Ir", "4d", 0.75, 0.75, 0.75], ["Ga", "4b", 0.5, 0.5, 0.5]], "relaxed_in": "r²SCAN", "starting_structure": "a calculated one from the Open Quantum Materials Database"}, "ground_state": {"method": "r²SCAN", "program": "dft", "energy_above_hull_meV_per_atom": 0, "magnetic_order": "none"}, "notes_on_the_results": {"notes": ["The conductivity would be 13% higher without four-phonon scattering, and 2% lower in the relaxation-time approximation.", "Our own correction for the longest sound waves, which phono3py's mesh samples poorly, gives 6% of the conductivity.", "By the fitted force constants, the lowest optical mode at Γ is 194 cm⁻¹, with 46% of its kinetic energy on Ir and 42% on Ga; and the lowest mode of the waves that double the cell, at L, is 116 cm⁻¹, moving the atoms mostly across the wavevector, with 84% of its kinetic energy on Ir and 11% on Ga. A mode can be low because its atoms are heavy, so these shares needn't show which atom is held most loosely.", "A separate calculation of its harmonic spectrum, by frozen waves, found no imaginary mode at its own wavevectors."]}, "run_times": {"this_property": ["Drawing of randomly displaced supercells: 1 s on 4 vCPUs (Intel Xeon).", "r²SCAN single point, 80 runs: from 11 s (28 atoms, 36 k-points) to 43 s (28 atoms, 54 k-points) on 16 vCPUs, summing to 28 min.", "r²SCAN single point, 8 runs (16 atoms): from 21 s (4×4×4 k-mesh) to 28 s (72 k-points) on 4 vCPUs (AMD EPYC), summing to 3.3 min.", "phono3py and FourPhonon, phonon Boltzmann transport with three-phonon scattering and randomly sampled four-phonon processes, after a fit of force constants to given forces (4 atoms, 3,375 three-phonon q-points): 1.8 min on 16 vCPUs (AMD EPYC).", "Together these used 8.1 vCPU-hours."]}}